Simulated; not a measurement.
{"material": "amorphous Fe₅₃Co₃₃Y₁₄", "nominal_atomic_percent": {"Co": 33.0, "Fe": 53.0, "Y": 14.0}, "how_its_cells_were_made": "The learned potential PET-OMat-S 1.0 cooled 4 melts of about 100 atoms (starting temperature 1500 to 1700 K) at 12 to 14 K/ps, with its pressure corrected to DFT's, to 45% of their starting temperature, and then to 300 K in a few ps. VASP, in r²SCAN at one k-point, with collinear spin from a ferromagnetic start, then relaxed each glass's atoms and volume at 0 K. So fast a quench leaves more disorder than a real glass has, and the composition may really crystallise or unmix.", "cell": "Number 4 of 4. One cell's values scatter about the glass's.", "atoms_in_the_cell": {"Co": 34, "Fe": 54, "Y": 14}, "structure": {"method": "A learned potential's quench, relaxed in r²SCAN by VASP.", "cubic_cell_side_angstrom": 11.318, "positions_angstrom": {"Co": [[9.37, 6.76, 9.17], [10.02, 7.98, 4.26], [6.69, 11.08, 7.31], [4.58, 10.34, 3.77], [2.28, 10.86, 1.82], [10.31, 5.11, 4.04], [10.21, 5.32, 6.78], [10.23, 4.65, 8.97], [3.06, 0.59, 8.32], [3.23, 8.93, 2.39], [7.31, 4.74, 1.1], [4.58, 2.46, 9.73], [6.53, 7.11, 6.5], [3.37, 3.07, 7.52], [8.27, 0.61, 5.66], [7.25, 2.41, 6.8], [7.34, 7.81, 9.3], [1.7, 10.81, 6.55], [6.49, 6.19, 3.67], [3.0, 6.67, 2.25], [8.82, 3.77, 5.65], [9.06, 10.02, 4.72], [0.97, 3.32, 3.26], [7.47, 8.24, 4.33], [5.05, 1.41, 7.49], [5.03, 2.94, 5.61], [3.37, 1.14, 5.79], [4.08, 5.03, 4.27], [0.29, 10.74, 0.16], [7.1, 2.34, 4.29], [9.34, 3.63, 11.06], [2.29, 5.85, 6.24], [7.32, 10.29, 9.33], [6.4, 9.66, 5.6]], "Fe": [[11.2, 6.69, 2.62], [3.47, 1.14, 11.28], [0.19, 6.79, 5.53], [2.97, 3.54, 11.27], [2.92, 5.78, 0.06], [10.02, 4.31, 1.86], [4.88, 10.93, 9.6], [5.11, 3.17, 0.94], [0.91, 4.45, 10.24], [2.06, 8.42, 6.4], [5.95, 3.78, 8.32], [1.63, 5.51, 3.9], [3.27, 4.94, 8.99], [8.55, 6.29, 5.17], [6.62, 9.55, 0.1], [8.44, 3.04, 8.8], [1.25, 1.82, 6.97], [10.64, 0.31, 6.03], [1.25, 1.29, 4.49], [10.26, 5.84, 11.24], [3.75, 7.24, 7.73], [2.67, 3.41, 5.24], [0.11, 9.39, 5.5], [5.77, 0.64, 5.23], [5.6, 8.23, 2.07], [5.76, 6.23, 8.62], [1.09, 4.13, 7.76], [2.51, 10.42, 10.78], [6.91, 3.04, 10.7], [4.51, 5.14, 6.67], [6.01, 0.86, 0.2], [8.1, 4.41, 3.42], [5.72, 3.89, 3.18], [7.99, 5.47, 7.55], [6.73, 1.32, 9.09], [8.9, 0.6, 8.05], [7.32, 2.46, 1.85], [1.98, 2.35, 9.41], [3.13, 4.21, 2.31], [4.57, 10.44, 1.1], [1.51, 8.04, 3.86], [10.84, 2.41, 9.35], [2.36, 10.3, 4.41], [5.09, 5.81, 1.7], [10.16, 2.48, 7.05], [1.0, 5.02, 1.3], [5.66, 8.9, 7.96], [7.77, 5.2, 9.99], [6.67, 6.9, 0.02], [3.06, 9.54, 8.45], [0.27, 3.75, 5.46], [4.22, 10.34, 6.5], [6.59, 4.69, 5.54], [5.22, 4.92, 10.61]], "Y": [[7.16, 10.84, 2.79], [0.29, 10.91, 8.8], [8.92, 8.72, 7.11], [4.35, 7.72, 4.82], [9.79, 2.0, 3.66], [8.51, 7.18, 2.07], [3.97, 1.55, 2.97], [0.72, 2.03, 0.84], [0.86, 7.02, 8.59], [9.44, 9.01, 10.76], [8.9, 0.86, 11.11], [10.99, 10.18, 2.73], [4.3, 8.06, 10.6], [1.13, 8.06, 0.53]]}}, "density": {"method": "The volume that VASP's r²SCAN gave after the learned potential's quench.", "known_error": "Against 31 measured amorphous metals it was 3% high on average, and its root-mean-square error in a change was 9%.", "g_per_cm3": 7.17}}